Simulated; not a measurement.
{"formula": "Sc5Al", "space_group": "Cmmm", "property": "surface energy and work function", "of": {"face": "(0 0 1)", "terminations": ["Sc2Al, with 3 Sc at 2.18 Å beneath it as cut", "3 Sc, with Sc2Al at 2.18 Å beneath it as cut"]}, "method": {"name": "r²SCAN on a slab", "program": "dft", "known_error": "In our r²SCAN tests on four faces of Fe and Ni, work functions were 0.25 to 1.0 eV too low, and Fe's mean surface energy matched measurement; other magnets' are untested."}, "notes": ["The slab was started in the crystal's magnetic order, and no other was tried at the face.", "The surface stress is rough: in our test on one face of a metal, it went from 0.8 to 1.9 N/m with the mesh and the thickness.", "The moments are sizes, for each element's outermost atoms, however deep those lie. Each is within a sphere whose radius is about 0.4 of its atom's shortest bond, so a change in that bond at the face changes the value by that alone.", "The cut breaks 25.8 Sc–Sc (3.16 to 3.34 Å) and 12.9 Sc–Al (3.19 to 3.20 Å) bonds per nm², for the two new faces together.", "The slab's two sides differ, so its energy and stress are their means, and any pair of numbers is in the order of the terminations.", "The slab is bare and stoichiometric. A learned potential (PET-OMat) chose its cut and starting positions, from which r²SCAN relaxed it, with its middle held. A reconstruction may have been missed, and no other thickness was tried."], "caution": "The crystal's structure or ground state is in some doubt; see the notes after the results.", "structure": {"cell": {"a": 4.49, "b": 13.814, "c": 4.45}, "sites": [["Sc", "2a", 0, 0, 0], ["Sc", "4i", 0, 0.3353, 0], ["Sc", "4j", 0, 0.1583, 0.5], ["Al", "2c", 0.5, 0, 0.5]], "relaxed_in": "r²SCAN", "starting_structure": "a calculated one from the Alexandria database", "slab": {"atoms": 24, "thickness_A": 17.8, "surface_cell": {"a": 4.49, "b": 7.26, "gamma": 72.0}}}, "values": {"mean_surface_energy_J_per_m2": 1.23, "work_function_eV": [3.12, 3.38], "mean_tensile_surface_stress_averaged_over_directions_N_per_m": 1.1, "outer_atoms_move_out_from_slab_middle_A": [{"Al": -0.29, "Sc": 0.08}, {"Sc": -0.07}], "moment_within_spheres_of_topmost_atoms_μB": [{"Sc": 0.3}, {"Sc": 0.55}], "their_moment_within_spheres_in_the_crystal_μB": [{"Sc": 0.42}, {"Sc": 0.27}]}, "ground_state": {"method": "r²SCAN", "program": "dft", "energy_above_hull_meV_per_atom": 56, "magnetic_order": "antiferromagnetic"}, "notes_on_the_results": {"notes": ["Another cut of this face gives 1.25 J/m², as the mean of its two sides.", "The remaining notes are on the crystal's structure and ground state.", "DFT often gives a metal weak moments that the real one lacks, so this one's may not be real.", "In its magnetic order, a distortion shifts atoms by up to 0.03 Å, which is averaged out in the structure that is given."]}, "run_times": {"this_property": ["The learned potential PET-OMat, first guess at the structure, which DFT may not use (12 atoms): 10 s on 4 vCPUs (AMD EPYC).", "The learned potential PET-OMat, screening and relaxations of candidate slabs, 3 runs (at most 96 atoms): from 43 s (1 face) to 3.1 min (13 faces) on 16 vCPUs, summing to 4.8 min.", "r²SCAN relaxation in a fixed cell, 6 runs (spin-polarised, cell with vacuum): from 69 s to 9.5 min (both of those: 24 atoms, 45 k-points, 5 steps) on 16 vCPUs, summing to 27 min.", "r²SCAN single point, 10 runs (spin-polarised): from 65 s (12 atoms, 832 k-points) to 13 min (72 atoms, 28 k-points, cell with vacuum) on 16 vCPUs, summing to 42 min.", "Together these used 20 vCPU-hours.", "These runs were for 6 cuts of its faces together."]}}